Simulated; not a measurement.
{"formula": "MnCo4Zn", "space_group": "C2/m", "property": "electric field gradients and quadrupole couplings", "method": {"name": "r²SCAN", "program": "dft", "known_error": "In our tests on 74 crystals, none a known magnet or with a U, 83 quadrupole couplings lay typically 10% from the measured ones, but small ones can be far off, and in four salts with nearly degenerate d orbitals Fe's Mössbauer splittings were mostly 1.6 to 3 times too large."}, "notes": ["The gradients are for atoms at rest. Vzz is the tensor's principal value of largest size. A coupling is the size of eQVzz/h, for the isotope's tabulated quadrupole moment Q (Stone, IAEA, INDC(NDS)-0833, 2021). A site's number counts its element's sites in the structure's order.", "The gradients are those of the magnetic state, whose order, uneven filling of the orbitals or slight distortion can give a site a gradient or an asymmetry that the structure's symmetry forbids. Where it makes a site's atoms differ, the largest is given. An NQR line leaves out the hyperfine field of that order, which would split it.", "The remaining notes are on the crystal's structure and ground state.", "r²SCAN puts the magnetic metals Cr, Fe and Co too low in energy beside many of their compounds, so one that has been made can seem unstable, most of all where that element is among its competing phases.", "r²SCAN can give a metal moments that are too large, or that the real one lacks, and can choose the wrong order."], "caution": "Some of these results are doubtful; see the notes after them.", "structure": {"cell": {"a": 9.174, "b": 2.856, "c": 5.641, "beta": 107.81}, "sites": [["Mn", "2a", 0, 0, 0], ["Co", "4i", 0.3216, 0, 0.1606], ["Co", "4i", 0.3228, 0, 0.6618], ["Zn", "2c", 0, 0, 0.5]], "relaxed_in": "r²SCAN", "starting_structure": "a calculated one from the Alexandria database"}, "values": {"sites": {"Mn": {"Vzz_1e21_V_per_m2": 1.86, "asymmetry": 0.36, "isotope": "55Mn", "quadrupole_coupling_size_MHz": 14.9, "highest_NQR_line_MHz": 4.36}, "Co1": {"Vzz_1e21_V_per_m2": -2.49, "asymmetry": 0.11, "Vzz_axis": "at 38° to its shortest bond (to Co)", "isotope": "59Co", "quadrupole_coupling_size_MHz": 25.3, "highest_NQR_line_MHz": 5.41}, "Co2": {"Vzz_1e21_V_per_m2": 2.18, "asymmetry": 0.87, "Vzz_axis": "at 37° to its shortest bond (to Co)", "isotope": "59Co", "quadrupole_coupling_size_MHz": 22.1, "highest_NQR_line_MHz": 4.36}, "Zn": {"Vzz_1e21_V_per_m2": 2.17, "asymmetry": 0.05, "isotope": "67Zn", "quadrupole_coupling_size_MHz": 6.41, "highest_NQR_line_MHz": 1.92}}}, "ground_state": {"method": "r²SCAN", "program": "dft", "energy_above_hull_meV_per_atom": 38, "magnetic_order": "ferromagnetic"}, "notes_on_the_results": {"notes": ["By Löwdin's projections, Co1's d orbitals hold 7.78 electrons, and dxy + dx²−y² − (dxz + dyz)/2 − dz² is −0.04, with z along the axis of Vzz; Co2's d orbitals hold 7.81 electrons, and dxy + dx²−y² − (dxz + dyz)/2 − dz² is +0.02, with z along the axis of Vzz. These counts move charge from anions to cations, so they compare only between sites with like neighbours, and to about 0.03 electron. A positive imbalance makes Vzz more positive, but uneven p orbitals, which aren't counted, often outweigh it.", "At Mn and Zn, a coarser mesh of k-points may change the gradient by up to a quarter, or by 0.04 × 10²¹ V/m² where it is small.", "Where the asymmetry is near 1, Vzz's sign and axis say little.", "The remaining notes are on the crystal's structure and ground state.", "The crystal's relaxation moved far from the starting structure."]}, "run_times": {"this_property": ["r²SCAN single point with electric field gradients, 2 runs (6 atoms, spin-polarised): 79 s (2,940 k-points) and 3.3 min (6,075 k-points) on 16 vCPUs (AMD EPYC).", "r²SCAN single point (6 atoms, 1,152 k-points, spin-polarised): 42 s on 16 vCPUs (AMD EPYC).", "Together these used 85 vCPU-minutes."]}}